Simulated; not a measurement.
{"formula": "Ba2PuTaO6", "space_group": "C2/m", "property": "Bader charges", "method": {"name": "r²SCAN+U (U = 1 eV on Pu), with Bader's analysis of the density", "program": "our DFT code", "known_error": "In our tests on over 100 crystals, our DFT code's and VASP's mean charges of an element differed by 0.01 e in the median, and by about 0.3 e at most, in perchlorates, where our DFT code's match a calculation with all the electrons."}, "notes": ["A Bader charge is not an oxidation state: in a salt it's usually smaller, and in an alloy it also counts how the atoms share the space.", "Our own script averages the atoms' charges, and gives any maximum of the density on a bond between two like atoms of a non-metal or metalloid to those atoms.", "The values leave out spin–orbit coupling.", "The remaining notes are on the crystal's structure and ground state.", "With spin–orbit coupling a gap in r²SCAN+U is usually too narrow, so it needn't be nearer the real one than the gap without.", "r²SCAN+U can choose the wrong magnetic order, or give one to a crystal that really has none."], "caution": "The crystal's structure or ground state is in some doubt; see the notes after the results.", "values": {"mean_charges_e": {"Ba": 1.58, "Pu": 2.08, "Ta": 2.99, "O": -1.37}, "mean_basin_volumes_Å3": {"Ba": 23.3, "Pu": 17.4, "Ta": 9.0, "O": 14.1}}, "structure": {"cell": {"a": 10.496, "b": 6.026, "c": 6.093, "beta": 125.04}, "sites": [["Ba", "4i", 0.2487, 0, 0.7438], ["Pu", "2a", 0, 0, 0], ["Ta", "2d", 0, 0.5, 0.5], ["O", "4i", 0.2714, 0, 0.2109], ["O", "8j", 0.0327, 0.2664, 0.3038]], "relaxed_in": "r²SCAN+U (U = 1 eV on Pu)", "starting_structure": "a calculated one from the Open Quantum Materials Database"}, "ground_state": {"method": "r²SCAN+U", "program": "our DFT code", "energy_above_hull_meV_per_atom": 0, "magnetic_order": "antiferromagnetic"}, "notes_on_the_results": {"notes": ["The remaining notes are on the crystal's structure and ground state.", "The ground state's moments on plutonium are the spins alone, without the orbital moments that spin–orbit coupling brings. The real moments on plutonium, and their order, may be quite different, or they may vanish."]}, "run_times": {"this_property": ["Our DFT code, r²SCAN+U single point with Bader charges (20 atoms, 108 k-points, spin-polarised): 61 s on 16 vCPUs (Intel Xeon)."]}}